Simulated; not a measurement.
{"material": "amorphous SiO₂/largely crystalline HfO₂ with an oxide layer of 75% Na and 25% Tb", "family": "dipole layers between amorphous silica and largely crystalline hafnia", "design": {"dopant": "Na", "codopant": "Tb", "share": 25}, "added_cations_1e14_per_cm2": {"Na": 5.44, "Tb": 1.81}, "method": "Learned potentials made this structure. NEP89 quenched the two films, and PET-MAD relaxed them, and then, with every mass set to 25 u, melted the middle of the stack at 5000 K, held it at 3200 K for 4.5 ps, cooled it to 1400 K in 9 ps and then to 100 K, and relaxed it. r²SCAN in our DFT code at 500 eV (PAW, Γ point, dipole correction) then relaxed it for up to 12 steps, towards 0.12 eV/Å. Atoms tagged 0 stayed where the potentials put them, and those tagged 2 moved as one body. The undoped stacks' and crystalline oxides' values were calculated beforehand in our DFT code, with the same PAW files. A threshold shift is the vacuum step of a blank, which is the same stack with a layer of HfO₂, less this stack's. The learned potential is poor for open 4f shells, so it melted Y in place of Tb, and only the DFT relaxation tells the two apart. There Tb is trivalent, with its 4f electrons held in the core, so their levels are left out of the gap.", "check_against_measurements": "This method missed its check: for six elements, differences between mean shifts were 0.32 V off, where 0.25 was allowed and predicting no change gives 0.44. That supports a large change's direction, and not its size. The other quantities are unchecked. No measured shift was compared for Na. No measured shift was compared for Tb.", "limits": "There is no silicon channel, gate metal or fixed charge, and the layer was put at the interface by hand. The potentials have no explicit long-range electrostatics. PET-MAD's energies favour large dipoles more than r²SCAN's do, so it probably exaggerates differences between layers. The slab's free faces can set its gap. The melt's height is fixed by an assumed volume for each oxide, which the added thickness mostly repeats.", "note": "This is one small glass. Its step scatters from glass to glass by 0.6 to 1.2 V, depending on the layer, so only the mean of many is a prediction. A state's shares are as our DFT code divides it among the atoms, and another division would give other shares.", "caution": "Some of these results are doubtful; see the notes after them.", "zero_of_the_shifts": "The blank only adds HfO₂ to HfO₂, which should shift nothing, yet its vacuum step lies 0.26 ± 0.05 V from that of the stack with no layer, for an unknown cause. So the zero of these shifts is unsure by about that much, and those from the blank were mostly more negative than the measured ones.", "threshold_shift_of_all_cells_V": {"mean": -1.317, "standard_error": 0.083, "cells": 126, "mean_from_the_stack_with_no_layer": -1.059}, "r2SCAN": {"vacuum_step_hafnia_less_silica_eV": 0.064, "slab_gap_eV": 4.002, "highest_filled_state_shares": {"O": 0.95, "Si": 0.0, "Hf": 0.04, "Tb": 0.0, "Na": 0.0}, "lowest_empty_state_shares": {"O": 0.67, "Si": 0.21, "Hf": 0.01, "Tb": 0.01, "Na": 0.1}, "threshold_shift_V": -2.008, "largest_force_left_eV_per_angstrom": 0.07, "dopants": {"Na": {"effective_coordination_number": 4.18, "oxygen_bond_angstrom": 2.375, "share_of_its_oxygens_on_Si": 0.61, "share_of_its_oxygens_on_Hf": 0.52}, "Tb": {"effective_coordination_number": 5.19, "oxygen_bond_angstrom": 2.263, "share_of_its_oxygens_on_Si": 0.5, "share_of_its_oxygens_on_Hf": 0.67}}, "Si_O_Si_bridges": 45, "oxygens_on_one_Si": 7, "O_O_bonds": 0}, "structure_from_the_learned_potentials": {"cell_angstrom": [10.5, 10.5, 28.0], "elements": "O O O O O Si Si O Si Si Si Si O O O O O O Si O O O Si O Si Si O Si Si O O O O O O Si O O O O Si O O O O Si Si Si O O O Si Si Si O O O O O O O Si O O O Si O O Si Si O O Hf Hf O Hf Hf O Hf O O O O O Hf O O O O Hf O O Hf Hf Hf Hf Hf O Hf O O Hf Hf O O O O O O O O Hf O O Hf O Hf O O O O O Hf O O Hf O O O O O Hf O O O O Hf O Hf O O O Hf O Tb O O Na O O Tb O Na O Na Na Na Na", "tags": "11100010101011010011110001001100010111001110101101010011110111000111000021212112221112111112212111112221211122222222222121111112212221112112122211111111111111", "positions_angstrom": [[7.451, 0.495, 9.955], [10.409, 6.121, 11.099], [1.037, 9.174, 12.076], [3.056, 2.138, 5.178], [9.836, 2.84, 7.47], [6.588, 8.017, 8.427], [9.586, 6.712, 12.35], [6.633, 6.939, 7.223], [2.722, 8.22, 9.221], [5.746, 5.693, 6.735], [5.622, 3.391, 11.148], [9.728, 3.36, 5.916], [9.626, 9.623, 10.269], [5.743, 0.004, 11.955], [7.892, 8.933, 8.273], [2.499, 0.633, 11.059], [4.562, 0.267, 6.345], [6.863, 2.815, 7.411], [6.576, 6.431, 11.276], [1.582, 3.052, 11.751], [6.755, 2.374, 11.853], [6.592, 7.262, 9.86], [1.737, 2.535, 6.011], [1.404, 1.349, 7.088], [3.181, 6.99, 6.591], [1.006, 6.09, 9.901], [0.522, 5.616, 8.42], [4.098, 9.515, 7.212], [9.926, 9.821, 11.881], [3.538, 9.59, 13.009], [2.936, 9.624, 8.363], [5.341, 8.984, 8.101], [10.031, 4.957, 6.041], [0.057, 0.919, 12.019], [1.696, 6.51, 6.19], [1.174, 1.638, 11.091], [3.348, 8.669, 10.658], [1.273, 7.682, 9.617], [3.284, 7.019, 8.225], [5.412, 4.876, 8.097], [4.886, 10.451, 13.41], [0.609, 1.766, 9.564], [6.277, 4.847, 10.993], [1.871, 3.975, 6.78], [9.999, 6.069, 13.792], [6.883, 3.196, 5.816], [2.648, 4.336, 11.816], [9.279, 5.632, 15.257], [3.531, 8.483, 6.089], [2.603, 5.265, 13.072], [0.426, 2.668, 5.056], [2.532, 9.63, 11.744], [5.512, 3.273, 8.211], [0.095, 1.511, 8.043], [2.262, 5.198, 10.423], [8.037, 6.26, 12.055], [4.126, 3.56, 11.679], [9.34, 8.327, 12.522], [6.562, 4.777, 5.686], [8.34, 0.069, 12.433], [8.567, 8.735, 15.381], [8.61, 10.115, 9.125], [9.449, 0.382, 7.945], [4.343, 6.039, 6.011], [8.344, 2.953, 5.208], [7.152, 0.75, 11.567], [5.462, 2.666, 9.687], [5.708, 7.186, 12.351], [0.892, 5.282, 6.881], [4.426, 1.811, 5.969], [4.299, 2.592, 7.392], [5.72, 2.302, 5.121], [7.332, 1.763, 22.514], [0.154, 0.652, 18.468], [2.079, 0.619, 22.934], [8.782, 8.469, 17.304], [3.832, 1.769, 22.514], [7.051, 9.8, 17.26], [7.377, 0.691, 18.711], [2.076, 5.873, 22.942], [0.329, 3.022, 20.935], [9.079, 8.312, 22.883], [6.895, 7.275, 17.512], [8.965, 9.872, 19.055], [2.501, 3.535, 17.759], [5.584, 0.619, 22.937], [5.569, 0.13, 19.41], [3.988, 5.315, 17.237], [4.297, 2.583, 18.095], [8.97, 3.203, 17.474], [0.496, 4.168, 17.514], [0.327, 5.548, 21.127], [3.827, 7.023, 22.512], [3.742, 0.868, 18.944], [9.08, 9.68, 21.405], [5.966, 5.499, 16.255], [7.501, 5.992, 18.976], [5.568, 5.486, 19.415], [0.254, 5.834, 18.596], [2.184, 4.915, 19.337], [9.077, 5.871, 22.944], [0.329, 1.766, 22.515], [5.581, 9.684, 21.409], [3.971, 0.024, 17.125], [5.579, 5.875, 22.941], [2.162, 9.957, 19.214], [9.204, 7.142, 18.901], [1.837, 1.86, 18.633], [7.332, 0.298, 21.116], [5.579, 3.061, 22.889], [9.08, 3.057, 22.897], [2.078, 9.686, 21.405], [2.076, 8.314, 22.877], [0.328, 8.274, 20.924], [7.33, 7.02, 22.514], [0.328, 0.301, 21.119], [9.079, 4.43, 21.422], [7.339, 3.02, 20.936], [5.576, 8.315, 22.883], [3.24, 8.435, 15.778], [3.83, 8.275, 20.925], [1.822, 7.085, 18.213], [2.282, 8.841, 17.408], [4.268, 8.077, 18.189], [5.477, 7.202, 15.295], [5.242, 8.78, 16.559], [2.722, 3.11, 15.872], [7.334, 8.27, 20.927], [3.828, 5.547, 21.128], [9.333, 4.009, 15.417], [3.833, 0.301, 21.121], [5.579, 4.435, 21.419], [2.081, 3.06, 22.889], [7.28, 1.99, 17.162], [9.092, 4.615, 19.268], [5.685, 3.969, 15.135], [0.328, 7.022, 22.511], [7.405, 4.68, 17.443], [3.778, 6.316, 18.98], [9.078, 0.614, 22.935], [9.101, 1.874, 19.061], [7.331, 5.547, 21.128], [2.076, 4.433, 21.418], [3.831, 3.023, 20.932], [7.199, 7.943, 13.943], [5.79, 9.682, 14.534], [9.874, 6.448, 16.554], [7.462, 3.978, 13.704], [7.702, 5.978, 14.964], [4.538, 1.394, 13.916], [4.741, 2.2, 15.888], [10.104, 1.569, 16.77], [3.791, 7.285, 13.554], [0.312, 9.42, 17.26], [8.242, 0.492, 15.482], [0.706, 2.588, 14.983], [4.545, 0.416, 9.895], [2.542, 5.367, 15.232]]}, "structure_after_r2SCAN": {"cell_angstrom": [10.5, 10.5, 28.0], "elements": "O O O O O Si Si O Si Si Si Si O O O O O O Si O O O Si O Si Si O Si Si O O O O O O Si O O O O Si O O O O Si Si Si O O O Si Si Si O O O O O O O Si O O O Si O O Si Si O O Hf Hf O Hf Hf O Hf O O O O O Hf O O O O Hf O O Hf Hf Hf Hf Hf O Hf O O Hf Hf O O O O O O O O Hf O O Hf O Hf O O O O O Hf O O Hf O O O O O Hf O O O O Hf O Hf O O O Hf O Tb O O Na O O Tb O Na O Na Na Na Na", "tags": "11100010101011010011110001001100010111001110101101010011110111000111000021212112221112111112212111112221211122222222222121111112212221112112122211111111111111", "positions_angstrom": [[7.45, 0.524, 9.91], [10.368, 6.15, 11.045], [1.006, 9.192, 12.053], [3.056, 2.138, 5.178], [9.836, 2.84, 7.47], [6.588, 8.017, 8.427], [9.524, 6.746, 12.281], [6.633, 6.939, 7.223], [2.709, 8.221, 9.212], [5.746, 5.693, 6.735], [5.58, 3.381, 11.136], [9.728, 3.36, 5.916], [9.629, 9.644, 10.242], [5.72, -0.016, 11.857], [7.892, 8.933, 8.273], [2.459, 0.642, 11.009], [4.562, 0.267, 6.345], [6.863, 2.815, 7.411], [6.507, 6.401, 11.224], [1.55, 3.077, 11.714], [6.718, 2.364, 11.826], [6.553, 7.238, 9.82], [1.737, 2.535, 6.011], [1.404, 1.349, 7.088], [3.181, 6.99, 6.591], [0.989, 6.116, 9.888], [0.522, 5.616, 8.42], [4.098, 9.515, 7.212], [9.9, 9.84, 11.861], [3.5, 9.631, 12.958], [2.936, 9.624, 8.363], [5.341, 8.984, 8.101], [10.031, 4.957, 6.041], [0.031, 0.938, 12.006], [1.696, 6.51, 6.19], [1.146, 1.656, 11.08], [3.315, 8.666, 10.648], [1.245, 7.705, 9.567], [3.284, 7.019, 8.225], [5.412, 4.876, 8.097], [4.837, 10.517, 13.305], [0.583, 1.796, 9.555], [6.281, 4.808, 10.939], [1.871, 3.975, 6.78], [9.929, 6.074, 13.697], [6.883, 3.196, 5.816], [2.612, 4.364, 11.784], [9.124, 5.645, 15.109], [3.531, 8.483, 6.089], [2.538, 5.311, 13.017], [0.426, 2.668, 5.056], [2.492, 9.647, 11.71], [5.512, 3.273, 8.211], [0.095, 1.511, 8.043], [2.248, 5.224, 10.386], [7.98, 6.33, 11.953], [4.082, 3.598, 11.626], [9.309, 8.356, 12.462], [6.562, 4.777, 5.686], [8.308, 0.086, 12.39], [8.487, 8.759, 15.223], [8.602, 10.124, 9.114], [9.449, 0.382, 7.945], [4.343, 6.039, 6.011], [8.344, 2.953, 5.208], [7.126, 0.756, 11.518], [5.429, 2.65, 9.674], [5.577, 7.131, 12.25], [0.892, 5.282, 6.881], [4.426, 1.811, 5.969], [4.299, 2.592, 7.392], [5.72, 2.302, 5.121], [7.144, 1.754, 22.273], [-0.025, 0.675, 18.25], [1.891, 0.611, 22.692], [8.635, 8.502, 17.147], [3.643, 1.761, 22.272], [6.918, 9.829, 17.06], [7.19, 0.714, 18.503], [1.888, 5.865, 22.7], [0.14, 3.014, 20.694], [8.891, 8.304, 22.641], [6.71, 7.318, 17.328], [8.787, 9.894, 18.858], [2.328, 3.544, 17.541], [5.396, 0.611, 22.695], [5.385, 0.116, 19.168], [3.845, 5.358, 17.013], [4.115, 2.604, 17.917], [8.763, 3.227, 17.275], [0.322, 4.167, 17.303], [0.138, 5.54, 20.885], [3.639, 7.015, 22.27], [3.554, 0.874, 18.724], [8.892, 9.672, 21.163], [5.787, 5.565, 16.044], [7.32, 6.016, 18.764], [5.383, 5.52, 19.183], [0.079, 5.836, 18.391], [2.01, 4.933, 19.103], [8.889, 5.863, 22.703], [0.14, 1.757, 22.273], [5.392, 9.676, 21.167], [3.819, 0.054, 16.901], [5.391, 5.867, 22.699], [1.976, 9.968, 18.98], [9.029, 7.154, 18.713], [1.656, 1.864, 18.382], [7.143, 0.289, 20.875], [5.39, 3.053, 22.647], [8.892, 3.049, 22.655], [1.89, 9.678, 21.164], [1.888, 8.306, 22.636], [0.14, 8.266, 20.683], [7.142, 7.012, 22.272], [0.14, 0.293, 20.877], [8.89, 4.422, 21.18], [7.15, 3.012, 20.694], [5.387, 8.307, 22.642], [3.079, 8.446, 15.565], [3.642, 8.267, 20.684], [1.642, 7.076, 17.94], [2.102, 8.846, 17.176], [4.066, 8.112, 17.988], [5.355, 7.295, 15.111], [5.094, 8.833, 16.417], [2.597, 3.153, 15.663], [7.146, 8.261, 20.685], [3.64, 5.539, 20.887], [9.142, 4.018, 15.229], [3.644, 0.293, 20.879], [5.391, 4.427, 21.177], [1.893, 3.052, 22.647], [7.054, 2.024, 16.946], [8.902, 4.62, 19.03], [5.542, 4.052, 14.903], [0.139, 7.014, 22.269], [7.216, 4.719, 17.222], [3.593, 6.341, 18.768], [8.89, 0.606, 22.693], [8.911, 1.898, 18.839], [7.143, 5.539, 20.886], [1.888, 4.425, 21.176], [3.643, 3.014, 20.69], [7.09, 8.009, 13.805], [5.735, 9.789, 14.44], [9.713, 6.441, 16.404], [7.373, 3.942, 13.627], [7.571, 6.027, 14.781], [4.484, 1.486, 13.703], [4.655, 2.267, 15.726], [9.902, 1.573, 16.556], [3.685, 7.304, 13.475], [0.13, 9.44, 17.067], [8.113, 0.51, 15.28], [0.546, 2.633, 14.844], [4.49, 0.422, 9.879], [2.301, 5.495, 15.156]]}, "notes_on_the_results": {"known_limit": "Where our DFT code holds a lanthanide's 4f shell in the core, it uses pslibrary's PAW files with an added f projector. That projector was set by agreement with VASP, so a repeat in VASP isn't wholly independent. "}, "run_times": ["melt and quench of 2 cells with the learned potential PET-MAD, 64 runs (158 atoms): 2,491 to 6,196 s each on 4 vCPUs (AMD EPYC, Intel Xeon).", "r²SCAN relaxation in our DFT code, 127 runs (158 atoms): 100 to 1,220 s each on 16 vCPUs (AMD EPYC, Intel Xeon).", "HSE06 single point in our DFT code, 4 runs (158 atoms): 748 to 918 s each on 16 vCPUs (Intel Xeon)."]}